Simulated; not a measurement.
{"formula": "LuTaO4", "space_group": "I4_1/a", "property": "point defect", "of": {"defect": "Ti on Ta's site"}, "method": {"name": "r²SCAN supercell at one k-point, searched from several starting structures in PBEsol, relaxed in VASP, given its energies by single points in our DFT code, corrected for its size, and set against HSE06's band edges", "program": "VASP 6.6.1 for the supercells' structures, with our DFT code for their energies, our DFT code for the band edges and the permittivity, and pydefect 0.10.1 for the correction", "known_error": "Twenty-four acceptors' levels were 0.26 eV from measured ones on average, and mostly too deep; formation energies were 0.5 eV off for Schottky and Frenkel pairs, nearly all in halides, and a like calculation of neutral oxygen vacancies was 0.8 eV off. All those tests but the oxygen vacancies' had VASP's energies for the supercells, and not our DFT code's. The cells weren't relaxed again in our DFT code, which would usually change the energies only slightly."}, "notes": ["Charges from +3 to −2 were calculated, in a supercell of 60 atoms whose images lie 9.7 Å apart. There, at one mean-value k-point, away from Γ, VASP relaxed 17 defect structures with PBEsol, and then, with r²SCAN, the best at each charge that the defect held. A relaxation stops, often at its first step in the second functional, once it is predicted to gain under 4 meV more in the first or 8 meV in the second, and that gain is counted. One that runs out of steps may have up to 50 meV left. The size correction (after Kumagai and Oba) uses a static permittivity of 16 to 25 by axis.", "Where Ti has a partly filled d or f shell, its levels are less sure, since r²SCAN misplaces such a shell.", "The remaining notes are on the crystal's structure and ground state.", "In a wide-gap oxide of Ti, V, Nb, Ta, Mo or W, the gap in r²SCAN is typically 0 to 15% below the measured edge of absorption, by our tests."], "caution": "Some of these results are doubtful; see the notes after them.", "values": {"host_band_gap_eV": 6.01, "stable_charges": [1, -1, -2], "further_charges_may_be_stable": true, "transition_levels": [{"charges": "+1/-1", "above_valence_band_eV": 1.0, "below_conduction_band_eV": 5.01}, {"charges": "-1/-2", "above_valence_band_eV": 5.08, "below_conduction_band_eV": 0.93}], "formation_energy_with_fermi_level_at_valence_band_top_eV": {"+1": null, "-1": 2.62, "-2": 7.7}, "formation_energy_with_fermi_level_in_mid_gap_eV": -0.38, "growth_for_these_energies": {"favours_the_defect": "most", "chemical_potentials_from_elements_at_0_K_eV": {"Ti": -7.89, "Ta": -8.52}, "in_equilibrium_with": ["O₂ gas at 1000 K and 1 bar", "solid Lu₂Ti₂O₇ (structure by analogy)"]}, "unpaired_electrons": {"+1": null, "-1": 0, "-2": 1}}, "structure": {"origin_choice": 2, "cell": {"a": 5.134, "c": 10.794}, "sites": [["Lu", "4a", 0, 0.25, 0.125], ["Ta", "4b", 0, 0.25, 0.625], ["O", "16f", 0.1848, 0.0007, 0.2834]], "relaxed_in": "r²SCAN", "starting_structure": "a guess, made by putting other elements into another crystal's structure, and relaxing or resizing it with learned potentials"}, "ground_state": {"method": "r²SCAN", "program": "our DFT code", "energy_above_hull_meV_per_atom": 14, "magnetic_order": "none"}, "notes_on_the_results": {"notes": ["Aligned by the mean electrostatic potential, HSE06's valence-band top lies 0.73 eV below r²SCAN's, and its conduction-band bottom 0.43 eV above r²SCAN's, whose gap is 4.85 eV with the supercell's settings. These values leave out spin–orbit coupling, which narrows the ground state's gap by 0.05 eV. Unless it is said below, a deep level stays put while those edges move, so its depth changes by that edge's shift.", "The formation energies and levels are from single points in our DFT code with r²SCAN, at the same k-point, on the structures that VASP relaxed: the perfect cell's and the defect's at charges of +2, +1, 0, −1 and −2, and also as the trapped hole distorts it. The elements' energies are our DFT code's too, as the chemical potentials are. The structures, the spins, the orbitals that decide which states count and the relaxation that follows a capture are VASP's. So are r²SCAN's own gap and band edges above, and the energy by which the perfect crystal traps a carrier, which therefore compares only roughly with the energies here.", "The level (+1/−1) takes more than one electron at once, but there the charge 0 lies 0.08 eV higher with its hole self-trapped (and its self-interaction taken out), so near that a negative U isn't shown.", "At a charge of −1, it has 4 O at 1.86 Å, where Ta had 4 O at 1.88 Å. At a charge of −2, with one unpaired electron and 96% of the atoms' spin on one Ti, it has 4 O at 1.98 Å, where Ta had 4 O at 1.88 Å. At a charge of +1, it has 5 O at 1.81 to 2.13 Å, where Ta had 4 O at 1.88 Å, and lies 0.5 Å off the site, and one O atom has moved 1.1 Å off its site, and two O have formed a bond of 1.50 Å.", "The following capture's numbers are only for information, and aren't settled, since one of its two states is never stable. At a charge of 0 the defect can capture an electron from the conduction-band bottom, which frees 5.09 eV. The atoms then move, by 5.6 amu^½ Å in mass-weighted distance, and give 1.24 eV to phonons, so the emission peaks at 3.85 eV. Of that relaxation, 0.39 eV is the correction for the cell's size, mostly for the ions' polarisation beyond it. The motion and its forces are only those within the cell. By the forces that set off that motion, the phonons' mean energy is 51 meV, and so the Huang–Rhys factor is 24. That makes the band 0.59 eV wide at half its height in the cold, and 0.68 eV at 300 K. The two states' parabolas cross 3.0 eV up, which is the classical barrier to capture without light. Any error in HSE06's gap passes into these energies. This capture is at the level (0/−1), 0.92 eV above the valence-band top and 5.09 eV below the conduction-band bottom. That isn't among the levels above, since the state at a charge of 0 misses being stable by 0.08 eV where it comes nearest. In that state the hole traps itself. 67% of its orbital is on one O, with 7% on another O nearby. The first O's bond to Ti, of 1.85 Å, lengthens by 0.12 Å, its 2 bonds to Lu, of 2.30 to 2.37 Å, lengthen by 0.05 Å, and its bond to Ta, of 2.49 Å, lengthens by 0.42 Å. The O moves 0.28 Å relative to those neighbours.", "With the Fermi level at the valence-band top, the formation energy is 1.70 eV at a charge of 0. By these runs that charge is never stable.", "O₂ is taken as no richer than at 1000 K and 1 bar, and all else is at 0 K. With the Fermi level less than 3.39 eV below the conduction-band bottom its energy is below zero, so it would form until it had pushed the Fermi level back.", "By this method, the last electron at a charge of −2 is bound hardly more deeply, if at all, than one that traps itself in the perfect crystal, which gains 0.82 eV with its self-interaction avoided. So it may belong or pass to the host, and that charge may not be stable. This Ti has no valence electron left to give once the defect's charge is −1, so at +1 the further holes are on the host's atoms. Only the nearest neighbours are listed, so longer bonds may be left out. In such a compound of Ta, HSE06's gap may be too wide as well as too narrow, and the levels' depths err with it. The edges' error also passes into the formation energies of charged states, and of those with a shallow or localised carrier.", "With two or more holes, this defect may have a lower structure than the search found, since two O atoms can then bond, and not every pair was tried. So the values that this is likeliest to change aren't given, and the others are for the structures that were found.", "The remaining notes are on the crystal's structure and ground state.", "The crystal lies 14 meV per atom above another structure of this formula, one from the Materials Project in space group P2/c."]}, "run_times": {"this_property": ["Our DFT code, r²SCAN single point (12 atoms, 75 k-points): 9 s on 4 vCPUs (Intel Xeon).", "Our DFT code, HSE06 single point with band energies (12 atoms, 32 k-points, bands at 2 k-points): 15 s on 16 vCPUs (AMD EPYC).", "Our DFT code, r²SCAN single point with band energies (12 atoms, 128 k-points, bands at 4 k-points): 12 s on 4 vCPUs (Intel Xeon).", "Our DFT code, r²SCAN DFPT Γ-point phonons, permittivity and Born charges with their ground state (12 atoms, 75 k-points, further k-points of its own for the field's response): 17 s on 16 vCPUs (AMD EPYC).", "pydefect, finite-size charge corrections, 27 runs: 2 to 3 s each on 4 vCPUs, summing to 66 s.", "Our DFT code, r²SCAN single point, 7 runs (60 atoms, 1 k-point): from 17 s (charged cell) to 63 s (spin-polarised, charged cell) on 4 vCPUs (Intel Xeon), summing to 4.2 min.", "Our DFT code, r²SCAN single point with band energies (12 atoms, 128 k-points, bands at 15 k-points): 6 s on 4 vCPUs (Intel Xeon).", "Its runs, timed or not, include those on the perfect crystal, and any on an element, but not those behind its hull of competing phases."]}}